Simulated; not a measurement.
{"formula": "PdPb2", "space_group": "I4/mcm", "property": "relaxed structure and ground state", "method": {"name": "r²SCAN", "program": "VASP 6.6.1", "in_general": "The crystal is relaxed with density functional theory in VASP, a plane-wave PAW code, using r²SCAN, a meta-GGA functional, with spin. DFT starts from a learned potential's guess (PET-MAD or PET-OMat) where that lies near the starting structure, and from the starting structure too where the guess goes far. A few collinear magnetic orders are tried wherever a moment survives, and the relaxation keeps the starting symmetry unless such an order lowers it. All this is at 0 K, for perfectly ordered crystals, without zero-point energy, spin–orbit coupling, a Hubbard U or long-range dispersion forces. VASP gives the energies, forces and stresses, and our own optimiser moves the atoms and the cell, with the stress corrected for the finite cutoff."}, "values": {"volume_Å3_per_atom": 23.66, "density_g_per_cm3": 12.19, "formation_energy_eV_per_atom": -0.213, "cohesive_energy_eV_per_atom": 3.45, "band_gap_eV": 0.0, "magnetic_order": "none"}, "structure": {"cell": {"a": 6.935, "c": 5.903}, "sites": [["Pd", "4a", 0, 0, 0.25], ["Pb", "8h", 0.1635, 0.6635, 0]], "relaxed_in": "r²SCAN", "starting_structure": "a measured one from the Crystallography Open Database", "before_relaxation": {"space_group": "I4/mcm", "cell": {"a": 6.865, "c": 5.844}, "sites": [["Pd", "4a", 0, 0, 0.25], ["Pb", "8h", 0.1636, 0.6636, 0]]}}, "measured": ["Measured at an unlisted temperature: a = 6.865 Å and c = 5.844 Å (Havinga et al., Journal of the Less-Common Metals 27, 169, 1972; COD 1524520). The relaxed volume is 3.1% larger. In the measured cell, the relaxed fractional coordinates put every atom within 0.01 Å of its measured place."], "notes_on_the_results": {"notes": ["Relaxed PdPb₂: space group I4/mcm, 6 atoms in the primitive cell, 23.66 Å³ per atom, 12.19 g/cm³", "Neighbours: Pd has 2 Pd at 2.95 Å and 8 Pb at 2.98 Å. Pb has 4 Pd at 2.98 Å and 11 Pb at 3.21 to 3.72 Å.", "Formation energy: −0.213 eV per atom, from fcc Pd (space group Fm-3m, ferromagnetic in r²SCAN, unlike the real metal; the moments lower it by about 10 meV per atom) and fcc Pb (space group Fm-3m).", "Magnetism: no moments. No lower state came from starting with parallel spins.", "Band gap (r²SCAN): none, so it is a metal. The density of states at the Fermi level, averaged over about 0.1 eV, is 0.52 per eV per atom."]}, "run_times": {"this_calculation": ["VASP, r²SCAN single point, 4 runs (6 atoms): from 80 s (32 k-points, spin-polarised, light settings) to 3.3 min (192 k-points, spin-polarised, light settings) on 4 vCPUs (Intel Xeon), summing to 8.9 min.", "The learned potential PET-OMat, finite-difference Hessian to precondition DFT's relaxation, 2 runs (6 atoms): 8 to 11 s each on 4 vCPUs (Intel Xeon).", "VASP, r²SCAN relaxation, 2 runs (6 atoms): 3.8 min (144 k-points, 4 steps) and 8.8 min (7×7×7 k-mesh, 3 steps) on 16 vCPUs.", "VASP, r²SCAN single point with band energies (6 atoms, 7×7×7 k-mesh, bands at 95 k-points): 6.3 min on 16 vCPUs (Intel Xeon).", "Together these used 5.6 vCPU-hours."]}}